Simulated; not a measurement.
{"formula": "Ba6Co7F26", "space_group": "Cm", "property": "relaxed structure and formation energy", "method": {"name": "r²SCAN+U (U = 2.3 eV on Co)", "program": "dft", "known_error": "On oxides and halides with a U in our tests, it missed measured formation enthalpies by 0.03 eV per atom and volumes by 1% on average. Its competing phases and elements may have used any of our builds. Put on one zero, their energies agreed within 0.13 meV per atom in nine of ten, but about one magnetic run in fifty ended in another state."}, "notes": ["A learned potential took the relaxation's first steps, and DFT finished it. No distortion of lower symmetry was looked for, except any that an order of spins or orbitals brings, so the crystal may be unstable against one.", "The hull is built from a list of measured and predicted phases of these elements, in the same method. Most of those were relaxed by a learned potential and then loosely by DFT, which in a few left the potential's cell as it was.", "The energies of the metals with a U, and of O₂, F₂ and Cl₂, each have a shift that is fitted to measured formation enthalpies.", "In our tests on fluorides of Cr and Co, the method favoured the metal's higher valence by about 0.2 eV per metal atom, which bears on the energy above the hull.", "A label such as Ba1 counts that element's sites, in the structure's order.", "The crystal's structure is within 0.1 Å of space group C2/m.", "The formation energy is relative to bcc Ba, Co's fitted energy and F₂'s fitted energy.", "In our tests on five chlorides and bromides, the gap in r²SCAN with a U was up to 1.5 eV too narrow. We have tested no fluoride, whose gap may be several eV too narrow.", "r²SCAN+U can choose the wrong magnetic order, or give one to a crystal that really has none.", "With a U, an order of the d orbitals can distort a crystal far more than it really does."], "caution": "Some of these results are doubtful; see the notes after them.", "values": {"formation_energy_eV_per_atom": -3.223, "energy_above_hull_meV_per_atom": 2, "band_gap_eV": 3.58, "gap_is_direct": false, "least_direct_gap_eV": 3.64, "density_g_per_cm3": 5.19, "volume_Å3_per_atom": 14.18, "magnetic_order": "ferrimagnetic", "kind_of_order_is_decided_in_this_method": true, "net_moment_μB_per_formula_unit": 3.0, "dimensions_of_bonding": 3, "is_polar": false, "nearest_neighbours_Å": {"Co–F": 1.96, "Ba–F": 2.59}, "neighbours": {"Ba1 and Ba6": "10 F at 2.59 to 3.07 Å [2 more F at 3.40 to 3.41 Å]", "Ba2 and Ba5": "12 F at 2.63 to 3.25 Å [1 more F at 3.59 to 3.62 Å]", "Ba3 and Ba4": "12 F at 2.62 to 3.17 Å [BaF₁₂ cuboctahedron]", "Co1, Co2, Co3, Co4, Co5 and Co6": "6 F at 1.96 to 2.18 Å [CoF₆ octahedron, angles 79 to 104°]", "F1 and F6": "1 Co at 1.96 to 1.97 Å and 4 Ba at 2.83 to 3.03 Å", "F2 and F5": "1 Co at 1.96 Å and 3 Ba (1 at 2.62 and 2 at 3.06 to 3.07 Å)", "F3 and F4": "3 Co at 2.04 Å", "F7, F10, F15 and F18": "2 Co at 2.00 to 2.18 Å (163 to 171° apart) and 3 Ba at 2.85 to 3.17 Å", "F8 and F9": "2 Co at 2.02 Å (92° apart) and 2 Ba (1 at 2.87 to 2.88 and 1 at 3.24 to 3.25 Å)", "F11, F12, F13 and F14": "1 Co at 2.00 to 2.03 Å and 3 Ba at 2.59 to 2.81 Å", "F16 and F17": "2 Co at 2.02 to 2.04 Å (126° apart) and 2 Ba at 2.76 to 2.84 Å"}, "shortest_distances_of_other_pairs_Å": {"Co–Co": 2.92, "Ba–Co": 3.55}, "lowest_mixture_of_other_formulas": [{"formula": "Ba2Co3F10", "space_group": "C2/m", "share_of_atoms": 0.897, "formation_energy_eV_per_atom": -3.114, "structure_is_from": "Alexandria"}, {"formula": "BaF2", "space_group": "Fm-3m", "share_of_atoms": 0.103, "formation_energy_eV_per_atom": -4.197, "structure_is_from": "the Materials Project"}], "energy_above_that_mixture_meV_per_atom": 2}, "structure": {"cell": {"a": 19.287, "b": 5.968, "c": 12.313, "beta": 128.69}, "sites": [["Ba", "2a", 0, 0, 0], ["Ba", "2a", 0.0155, 0, 0.4922], ["Ba", "2a", 0.2111, 0, 0.4419], ["Ba", "2a", 0.5048, 0, 0.7488], ["Ba", "2a", 0.7006, 0, 0.7001], ["Ba", "2a", 0.716, 0, 0.1923], ["Co", "2a", 0.1319, 0, 0.8824], ["Co", "2a", 0.3428, 0, 0.8146], ["Co", "2a", 0.3732, 0, 0.3763], ["Co", "2a", 0.5837, 0, 0.3126], ["Co", "2a", 0.8581, 0, 0.596], ["Co", "4b", 0.3579, 0.255, 0.095], ["F", "2a", 0.2128, 0, 0.6733], ["F", "2a", 0.2436, 0, 0.2645], ["F", "2a", 0.2674, 0, 0.0103], ["F", "2a", 0.4483, 0, 0.1772], ["F", "2a", 0.4722, 0, 0.9257], ["F", "2a", 0.5033, 0, 0.5173], ["F", "2a", 0.7279, 0, 0.4372], ["F", "2a", 0.7652, 0, 0.0143], ["F", "2a", 0.9506, 0, 0.1766], ["F", "2a", 0.988, 0, 0.7573], ["F", "4b", 0.1003, 0.2617, 0.2132], ["F", "4b", 0.1038, 0.2665, 0.4471], ["F", "4b", 0.1122, 0.2306, 0.7441], ["F", "4b", 0.1155, 0.2414, 0.9776], ["F", "4b", 0.3395, 0.251, 0.6887], ["F", "4b", 0.3466, 0.2675, 0.9193], ["F", "4b", 0.3693, 0.2664, 0.271], ["F", "4b", 0.3766, 0.2523, 0.502]], "relaxed_in": "r²SCAN+U (U = 2.3 eV on Co)", "before_relaxation": {"source": "a guess, made by putting other elements into another crystal's structure, and relaxing or resizing it with learned potentials", "space_group": "Immm", "cell": {"a": 5.893, "b": 12.205, "c": 15.185}, "sites": [["Ba", "4i", 0, 0, 0.1441], ["Ba", "8l", 0, 0.2377, 0.3513], ["Co", "2b", 0, 0.5, 0.5], ["Co", "4f", 0.2541, 0.5, 0], ["Co", "4g", 0, 0.2343, 0], ["Co", "4j", 0.5, 0, 0.2741], ["F", "4i", 0, 0, 0.4064], ["F", "4j", 0.5, 0, 0.1305], ["F", "4j", 0.5, 0, 0.4091], ["F", "8l", 0, 0.2227, 0.1281], ["F", "8n", 0.2481, 0.1116, 0], ["F", "8n", 0.2691, 0.3357, 0], ["F", "16o", 0.2354, 0.3843, 0.2454]]}}, "notes_on_the_results": {"notes": ["The crystal's relaxation began in space group Immm with 39 atoms in the primitive cell, and didn't keep that symmetry.", "Through their 10 F, Ba1 and Ba6 each share faces with 2 Ba and 1 Co, edges with 4 Ba and 4 Co, and corners with 3 Ba and 3 Co. Through their 12 F, Ba2 and Ba5 each share faces with 5 Ba and 2 Co, edges with 1 Ba and 4 Co, and corners with 5 Ba and 3 Co. Through their 12 F, Ba3 and Ba4 each share faces with 6 Ba and 6 Co, an edge with 1 Ba, and corners with 4 Ba. Through its 6 F, each Co shares faces with 0 to 4 Ba, edges with 1 to 4 Ba and 0 to 2 Co, and corners with 0 to 4 Ba and 3 to 6 Co (Co–F–Co 126 to 171°).", "No other structure of this formula was found to lie lower.", "Occupations of the d shells' natural orbitals, out of 1 for each spin, with U = 2.3 eV on Co: Co5, majority 1.00 × 3, 0.99 × 2 and minority 1.00 × 2, 0.10, 0.09, 0.03; Co6, majority 1.00 × 5 and minority 1.00 × 2, 0.09 × 2, 0.03; Co2, majority 1.00 × 4, 0.99 and minority 1.00 × 2, 0.11, 0.08, 0.04; Co3, majority 1.00 × 4, 0.99 and minority 1.00 × 2, 0.11, 0.08, 0.04. Other sites are left out.", "The electrons with a U may settle in several states, and this is the lowest that a search found in this cell. The orbitals with a U have less symmetry than the starting structure, and the atoms were free to follow.", "The band gap runs from the top of the valence bands at the zone-boundary point k = (0, 0, 0.5) in the minority spin to the bottom of the conduction bands at the zone-boundary point k = (1, 0, −0.5) in the other. The least direct gap within one spin lies at the zone-boundary point k = (1, 0, −0.5). Here k is in the reciprocal axes of the conventional cell."]}, "run_times": {"relaxation_and_ground_state": ["The learned potential PET-OMat, first guess at the structure, which DFT may not use (39 atoms): 10 s on 4 vCPUs (AMD EPYC).", "r²SCAN+U single point (39 atoms, 24 k-points, spin-polarised): 77 s on 16 vCPUs (AMD EPYC).", "r²SCAN+U search for the lowest filling of the orbitals, 2 runs (39 atoms, 9 k-points, spin-polarised, light settings): 4.5 to 42 min each on 4 vCPUs (AMD EPYC).", "r²SCAN+U search for the lowest filling of the orbitals (39 atoms, 9 k-points, spin-polarised, light settings): 7.2 min on 16 vCPUs (AMD EPYC).", "r²SCAN+U single point, 58 runs: from 14 s (39 atoms, 24 k-points, light settings) to 81 s (78 atoms, 12 k-points, spin-polarised, light settings) on 16 vCPUs, summing to 46 min.", "r²SCAN+U relaxation, 7 runs (spin-polarised): from 95 s (39 atoms, 24 k-points, 4 steps) to 6.0 min (78 atoms, 40 k-points, 5 steps) on 16 vCPUs (AMD EPYC), summing to 22 min.", "r²SCAN+U single point with band energies, 2 runs (39 atoms, 80 k-points, spin-polarised): 1.8 min (bands at 31 k-points) and 2.2 min (bands at 64 k-points) on 16 vCPUs (AMD EPYC).", "Together these used 24 vCPU-hours."]}}